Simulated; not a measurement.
{"formula": "Na3Y2CrO6", "space_group": "C2/m", "property": "relaxed structure and formation energy", "method": {"name": "r²SCAN+U (U = 1 eV on Cr)", "program": "dft", "known_error": "On oxides and halides with a U in our tests, it missed measured formation enthalpies by 0.03 eV per atom and volumes by 1% on average. Its competing phases and elements may have used any of our builds. Put on one zero, their energies agreed within 0.13 meV per atom in nine of ten, but about one magnetic run in fifty ended in another state."}, "notes": ["A learned potential took the relaxation's first steps, and DFT finished it. No distortion of lower symmetry was looked for, except any that an order of spins or orbitals brings, so the crystal may be unstable against one.", "The hull is built from a list of measured and predicted phases of these elements, in the same method. Most of those were relaxed by a learned potential and then loosely by DFT, which in a few left the potential's cell as it was.", "The energies of the metals with a U, and of O₂, F₂ and Cl₂, each have a shift that is fitted to measured formation enthalpies.", "A label such as Na1 counts that element's sites, in the structure's order.", "The formation energy is relative to bcc Na, hcp Y (ferromagnetic in r²SCAN, unlike the real metal; the moments lower that metal by about 40 meV per Y atom), Cr's fitted energy and O₂'s fitted energy.", "Our list of phases has no other structure of this formula, so none was compared.", "In our tests on oxides, the gap in r²SCAN with a U missed measured ones by 0.5 eV on average, and was about as often too wide as too narrow.", "r²SCAN+U can choose the wrong magnetic order, or give one to a crystal that really has none."], "caution": "Some of these results are doubtful; see the notes after them.", "structure": {"cell": {"a": 5.647, "b": 9.8, "c": 5.763, "beta": 108.69}, "sites": [["Na", "2a", 0, 0, 0], ["Na", "4g", 0, 0.3445, 0], ["Y", "4h", 0, 0.1671, 0.5], ["Cr", "2d", 0, 0.5, 0.5], ["O", "4i", 0.2589, 0, 0.705], ["O", "8j", 0.2224, 0.3462, 0.7092]], "relaxed_in": "r²SCAN+U (U = 1 eV on Cr)", "before_relaxation": {"source": "a calculated one from the Alexandria database", "space_group": "C2/m", "cell": {"a": 5.717, "b": 9.922, "c": 5.855, "beta": 108.58}, "sites": [["Na", "2a", 0, 0, 0], ["Na", "4g", 0, 0.3446, 0], ["Y", "4h", 0, 0.1672, 0.5], ["Cr", "2d", 0, 0.5, 0.5], ["O", "4i", 0.257, 0, 0.7046], ["O", "8j", 0.2228, 0.3453, 0.7082]]}}, "values": {"formation_energy_eV_per_atom": -2.779, "energy_above_hull_meV_per_atom": 63, "band_gap_eV": 3.33, "gap_is_direct": false, "least_direct_gap_eV": 3.37, "density_g_per_cm3": 4.34, "volume_Å3_per_atom": 12.59, "magnetic_order": "ferromagnetic", "kind_of_order_is_decided_in_this_method": false, "net_moment_μB_per_formula_unit": 3.0, "dimensions_of_bonding": 3, "is_polar": false, "nearest_neighbours_Å": {"Cr–O": 2.07, "Y–O": 2.26, "Na–O": 2.36}, "neighbours": {"Na1": "6 O (4 at 2.42 and 2 at 2.57 Å) [NaO₆ octahedron, angles 77 to 103°]", "Na2": "6 O (2 at 2.36, 2 at 2.39 and 2 at 2.66 Å) [NaO₆ octahedron, uneven bonds, angles 79 to 101°]", "Y": "6 O (2 at 2.26 and 4 at 2.27 Å) [YO₆ octahedron, angles 78 to 97°]", "Cr": "6 O (2 at 2.07 and 4 at 2.08 Å) [CrO₆ octahedron, angles 87 to 93°]", "O1": "1 Cr at 2.07 Å, 2 Y at 2.26 Å and 3 Na (2 at 2.36 and 1 at 2.57 Å)", "O2": "1 Cr at 2.08 Å, 2 Y at 2.27 Å and 3 Na (1 at 2.39, 1 at 2.42 and 1 at 2.66 Å)"}, "shortest_distances_of_other_pairs_Å": {"Na–Na": 3.05, "Y–Y": 3.26, "Na–Cr": 3.26, "Y–Cr": 3.26, "Na–Y": 3.31}, "lowest_mixture_of_other_formulas": [{"formula": "NaYO2", "space_group": "C2/c", "share_of_atoms": 0.667, "formation_energy_eV_per_atom": -3.127, "structure_is_from": "the Materials Project"}, {"formula": "NaCrO2", "space_group": "R-3m", "share_of_atoms": 0.333, "formation_energy_eV_per_atom": -2.273, "structure_is_from": "the Materials Project"}], "energy_above_that_mixture_meV_per_atom": 63}, "notes_on_the_results": {"notes": ["Another state ties with parallel spins, which are shown by convention.", "The lowest orders that were compared lie within 1 meV per magnetic atom of each other, so in this method the crystal would order only below about 10 K, if at all, unless other pairs of spins couple more strongly.", "Through its 6 O, each Na shares edges with 6 Na, 4 Y and 2 Cr, and corners with 4 Y and 2 Cr. Through its 6 O, Y shares edges with 6 Na, 3 Y and 3 Cr, and corners with 6 Na. Through its 6 O, Cr shares edges with 6 Na and 6 Y, and corners with 6 Na.", "The magnetic order is undecided, since the lowest states are too close to rank with confidence.", "The gap depends on the order: in r²SCAN+U and on the same k-points, another state, with opposed spins and no net moment, has a gap that is 0.20 eV wider.", "Occupations of the d shells' natural orbitals, out of 1 for each spin, with U = 1 eV on Cr: Cr, majority 0.99 × 3, 0.31 × 2 and minority 0.23 × 2, 0.09 × 3.", "The band gap is indirect, from the zone-boundary point k = (0, 1, 0.5) to a point near k = (0.26, 1, 0.26). Both edges of the gap belong to the majority spin. The least direct gap within one spin lies at a point near k = (0.18, 1, 0.35). Here k is in the reciprocal axes of the conventional cell."]}, "run_times": {"relaxation_and_ground_state": ["The learned potential PET-OMat, first guess at the structure, which DFT may not use (12 atoms): 10 s on 4 vCPUs (Intel Xeon).", "r²SCAN+U single point, 9 runs: from 9 s (12 atoms, 36 k-points, light settings) to 22 s (24 atoms, 20 k-points, spin-polarised, light settings) on 4 vCPUs (Intel Xeon), summing to 2.5 min.", "r²SCAN+U single point, 3 runs (spin-polarised): from 8 s (24 atoms, 24 k-points, light settings) to 25 s (24 atoms, 147 k-points) on 16 vCPUs (Intel Xeon), summing to 46 s.", "r²SCAN+U relaxation (12 atoms, 4×4×4 k-mesh, spin-polarised, 5 steps): 11 s on 16 vCPUs (Intel Xeon).", "r²SCAN+U single point with band energies, 3 runs (12 atoms, 294 k-points, spin-polarised): from 15 s (bands at 49 k-points) to 19 s (bands at 30 k-points) on 16 vCPUs (Intel Xeon), summing to 51 s.", "Together these used 39 vCPU-minutes."]}}